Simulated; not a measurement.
{"what": "the Si 2p and O 1s XPS lines at a defect", "defect": "one of the stack's own Si–Si bonds", "passivant": "H", "place": "1.9 Å into the Si from interface 1, Si(001) under SiO₂", "stack": "SiO₂ on Si(001) (model 2)", "series": ["XPS lines: the passivants of one bond (at Si5–Si120, one of the stack's own Si–Si bonds) in a stack of SiO₂ on Si(001) (model 2), by the passivant"], "model": "The clean cell has 257 atoms and is 12.2 × 12.2 Å in the plane. It repeats 18 Å of Si and 12 Å of amorphous SiO₂, with no vacuum. In the plane the Si has r²SCAN's lattice constant (a = 5.444 Å). The film is one small, fully bonded network of about 2.2 g/cm³, which stands in for the glass. The channel's atoms with one, two and three bonds to O number 5, 4 and 3 at interface 1, and 3, 4 and 5 at interface 2. The cell is one of 48 networks that were annealed by switching bonds under a model of springs, with six H atoms on chosen sorts of site. The learned potential PET-MAD relaxed the lowest, and r²SCAN chose among eight for a low energy, a clean gap, a small field in the channel and a usual density. The cell was aged until 47 anneals and pushes with PET-MAD proposed nothing that r²SCAN put 0.01 eV lower. r²SCAN then relaxed its atoms and its period. A real interface has many local structures, and this is only one.", "method": "XPS binding energies by ΔSCF in VASP 6.6.1, with plane waves to 420 eV and PAW potentials, in the screened hybrid HSE06, the meta-GGA r²SCAN and the GGA PBEsol, each self-consistent. A binding energy is the total energy with one core electron taken from one atom, less the ground state's, with the atoms held. The valence electrons relax about the hole. The hole is spherical and has no spin, and the other core electrons are frozen, so there are no multiplets, spin–orbit splittings, satellites or widths. The structures were relaxed beforehand in our DFT code's HSE06. The runs have the one k-point (¼, ¼, ¼). The electron leaves the cell, and the hole's periodic images are removed by this study's own solution of Komsa and Pasquarello's model, with the layers' calculated optical permittivities. That leaves a lone hole at its nearest interface, with the thick layer on each side going on for ever, and with any layer of under 8.5 Å between them as it is. No layer has free carriers. The defect has the lowest form that a search found near its site, from starts that were built by rule or proposed by learned potentials. It's named as it was built, and its bonds show what it became. Only a few of the added and near atoms have a hole. Most near ones were picked for a bond to an added atom or for the largest change of their potential in our DFT code, so they aren't typical. Each charge has the spin that a search for lower electronic states found in our DFT code, and keeps it with the hole. Of the charges that stayed at the defect, those given are up to three that HSE06 has lowest as the Fermi level crosses the gap of Si, with the one at its top, and the neutral one of a bare O vacancy. None under −4 was tried, and those over +4 only for some impurities and added protons. The defect's own images are removed by that model too, with static permittivities, and its cell is lined up with the clean stack at the far atoms. The PAW files are H, O and Si_GW. VASP's warning from BRMIX comes once, as a charged cell's run starts from neutral atoms' densities, and is harmless there. Where mixing didn't settle, a run went on by direct minimisation, and any error from FEXCP is that first try's.", "known_errors": "Against measurements, this study's HSE06 values (r²SCAN's at metals) were off on average by 0.32 eV (28.4%) in 55 shifts of atoms at interfaces or defects (with the right sign in 50 of the 51 of 0.3 eV or more), 0.33 eV (12.1%) in 16 shifts between layers (with the right sign in 16 of the 16 of 0.3 eV or more) and 0.42 eV (42% of a typical shift of 1 eV) in 38 lines counted from another element's or from a metal's Fermi level. Our marks are 25% with nine right signs in ten for each of the first two groups, and 0.5 eV for the third. By those, the first misses. Without GeO₂'s values, whose miss led us to change Ge's PAW file, the first group was 0.29 eV (26.6%) off, and the first misses. 49 more measured values have no calculated one. A measured peak's assignment to a bonding is itself often inferred, and some were measured on another shell, as Ga's and Ge's 3d. Of the shifts in the first two groups, Si's 36 were 0.20 eV (10.8%) off; O's 12 were 0.50 eV (32.1%) off. As a test of the frozen core, HSE06's shifts between gas molecules were set against all-electron ΔSCF in PySCF: Si 2p was, on average over 5 shifts, 0.26 eV (12%) too large; O 1s was, on average over 15 shifts, 0.02 eV (1%) off. In r²SCAN, a cell of twice the area moved six shifts in three clean stacks by up to 0.04 eV (4% of a shift of 1 eV), and a 4 × 4 mesh of k-points by up to 0.01. A shift between two layers includes this model's interface dipole. Its error can only be judged from the band offsets, which have the functional's own error too. In our DFT code's HSE06 its barrier for holes from Si into amorphous SiO₂, as a mean over its interfaces, is 0.73 eV (16%) under the median of 4 laboratories' measurements. Over this study's defects the size checks average 0.02, 0.03 and 0.07 eV at charges 0, ±1 and ±2 (about 9, 3 and 6% of the initial-state changes), though far-reaching forms have none. At ±3 and ±4, where few have one, the correction for the defect's images averages 0.4 eV (25%). No higher charge has one, so those are the least sure. ", "notes": ["With the defect in charge 0, the passivant has left the defect's own atoms, and bonds to Si115; the named bond is still whole, and another has broken; O256 lies 2.0 Å from its own site in the clean stack.", "An unpaired electron splits the lines of the atoms that it lies on, and the values are of the mean.", "No value is given where it wasn't run, as r²SCAN's hole had drawn electrons into an empty level. That is so in HSE06 for Si120 in charge 0.", "No value is given where the hole pulls an empty level under the filled ones, and draws electrons into it, which sudden photoemission need not do. That is so in r²SCAN and PBEsol for Si120 in charge 0."], "conventions": "A shift is positive where the binding energy is higher, and counts from a layer's mean line in the clean stack: Si 2p from that of the Si and O 1s from that of the amorphous SiO₂. A mean line is that of the layer's regular inner atoms, with their mean initial state and the mean screening of up to three of them. A shift's initial-state part is that of the core's Kohn–Sham level in the ground state, and its final-state part is the rest, which comes from how the hole is screened. Each binding energy is calculated as a difference from the same line in a gas, and put on an absolute scale by the measured Si 2p at 107.3 eV in SiH₄ (as given in Ozaki, arXiv:1607.05544, 2016) and O 1s at 539.9 eV in H₂O (as given in Huang, J. Chem. Theory Comput., 20, 7990, 2024). A shift uses no measured value. The valence edge of Si is its bulk's, at the layer's middle in the clean stack, in each functional's own bands, and a crystal's includes spin–orbit coupling. Its distance from this cell's last filled level is our DFT code's, with r²SCAN's for PBEsol. A measurement from the Fermi level is higher by that level's height over the edge. An IAO charge is an atom's charge in our DFT code's intrinsic atomic orbitals, in HSE06, without the hole. Atoms keep their numbers in the clean stack. A depth counts from the plane that divides two layers, which an interface's own atoms can lie on either side of. Both interfaces are Si(001) under SiO₂. Added atoms follow the last. A change is an atom's binding energy with the defect, less its own in the clean stack. Places in Å count from the defect's centre, with z across the layers.", "mean_lines_of_the_clean_stack": [{"line": "Si 2p", "layer": "Si", "inner_atoms": 90, "of_which_a_hole_counts_in_the_mean": 1, "shift_eV": "the zero", "Si 2p binding energy from the valence edge of Si, eV": {"HSE06": 99.14, "r²SCAN": 99.29, "PBEsol": 99.61}, "standard_deviation_of_their_initial_state_shifts_in_PBEsol_eV": 0.09, "slope_of_the_layer's_initial_state_shifts_along_z_in_PBEsol_eV_per_nm": -0.01, "part of the line that is screening by the other layers, in the continuum model, eV": 0.02}, {"line": "Si 2p", "layer": "amorphous SiO₂", "inner_atoms": 15, "of_which_a_hole_counts_in_the_mean": 3, "shift_eV": {"HSE06": 4.08, "r²SCAN": 4.19, "PBEsol": 3.8}, "Si 2p binding energy from the valence edge of Si, eV": {"HSE06": 103.22, "r²SCAN": 103.48, "PBEsol": 103.42}, "standard_deviation_of_their_initial_state_shifts_in_PBEsol_eV": 0.16, "slope_of_the_layer's_initial_state_shifts_along_z_in_PBEsol_eV_per_nm": 0.08, "part of the line that is screening by the other layers, in the continuum model, eV": -0.25}, {"line": "O 1s", "layer": "amorphous SiO₂", "inner_atoms": 32, "of_which_a_hole_counts_in_the_mean": 3, "shift_eV": "the zero", "O 1s binding energy from the valence edge of Si, eV": {"HSE06": 532.24, "r²SCAN": 532.57, "PBEsol": 532.74}, "standard_deviation_of_their_initial_state_shifts_in_PBEsol_eV": 0.11, "slope_of_the_layer's_initial_state_shifts_along_z_in_PBEsol_eV_per_nm": 0.08, "part of the line that is screening by the other layers, in the continuum model, eV": -0.23}], "the_same_atoms_in_the_clean_stack": [{"atom": "Si120", "place": "2.6 Å into the Si from interface 1", "bonds_angstrom": {"O256": 1.694, "Si109": 2.358, "Si107": 2.373, "Si5": 2.438}, "iao_charge": 0.48, "Si 2p shift, eV": {"HSE06": 1.04, "r²SCAN": 1.03, "PBEsol": 0.9}, "parts_of_PBEsol's_shift_eV": {"final_state": 0.23}}, {"atom": "Si115", "place": "2.6 Å into the Si from interface 1", "bonds_angstrom": {"O256": 1.694, "Si105": 2.339, "Si106": 2.355, "Si168": 2.453}, "iao_charge": 0.58, "Si 2p shift, eV": {"HSE06": 1.09, "r²SCAN": 1.09}, "parts_of_PBEsol's_shift_eV": {"initial_state": 0.75, "final_state": 0.21}}, {"atom": "Si5", "place": "1.3 Å into the Si from interface 1", "bonds_angstrom": {"O226": 1.615, "O238": 1.634, "Si111": 2.421, "Si120": 2.438}, "iao_charge": 1.03, "Si 2p shift, eV": {"HSE06": 1.71, "r²SCAN": 1.74, "PBEsol": 1.54}, "parts_of_PBEsol's_shift_eV": {"initial_state": 0.9, "final_state": 0.64}}, {"atom": "O256", "place": "2.0 Å into the Si from interface 1", "bonds_angstrom": {"Si120": 1.694, "Si115": 1.694}, "bond_angles_degrees": [139], "iao_charge": -0.87, "O 1s shift, eV": {"HSE06": -1.46, "r²SCAN": -1.48, "PBEsol": -1.48}, "parts_of_PBEsol's_shift_eV": {"initial_state": 0.27, "final_state": -1.75}}], "with_the_defect": [{"charge": "+1", "net_spin_moment_mu_B": 0, "Fermi levels at which our DFT code's HSE06 has it lowest of the charges that stayed at the defect, in eV over the valence edge of Si where that layer comes nearest, in a gap of 1.13 eV": [0.0], "place": "1.9 Å into the Si from interface 1", "new_bonds_angstrom": {"Si5–H258": 1.67, "Si120–H258": 1.63}, "broken_bonds_angstrom": {"Si5–Si120": 3.2}, "atoms_with_a_hole": [{"atom": "Si120", "which": "bonded to the added H", "place": "2.8 Å into the Si from interface 1", "bonds_angstrom": {"H258": 1.63, "O256": 1.644, "Si109": 2.346, "Si107": 2.351}, "iao_charge": 0.78, "Si 2p shift, eV": {"HSE06": 2.28, "r²SCAN": 2.15, "PBEsol": 1.84}, "parts_of_PBEsol's_shift_eV": {"initial_state": 1.64, "final_state": 0.2}, "change_eV": {"HSE06": 1.23, "r²SCAN": 1.12, "PBEsol": 0.94}, "parts_of_PBEsol's_change_eV": {"initial_state": 0.97, "final_state": -0.03}}, {"atom": "Si115", "which": "4.4 Å from the defect's centre", "place": "2.7 Å into the Si from interface 1", "bonds_angstrom": {"O256": 1.71, "Si105": 2.328, "Si106": 2.344, "Si168": 2.411}, "iao_charge": 0.55, "Si 2p shift, eV": {"HSE06": 1.42, "r²SCAN": 1.41, "PBEsol": 1.24}, "parts_of_PBEsol's_shift_eV": {"initial_state": 1.02, "final_state": 0.22}, "change_eV": {"HSE06": 0.34, "r²SCAN": 0.32, "PBEsol": 0.28}, "parts_of_PBEsol's_change_eV": {"initial_state": 0.28, "final_state": 0.0}}, {"atom": "Si5", "which": "bonded to the added H", "place": "1.1 Å into the Si from interface 1", "bonds_angstrom": {"O226": 1.584, "O238": 1.595, "H258": 1.666, "Si111": 2.339}, "iao_charge": 1.28, "Si 2p shift, eV": {"HSE06": 2.96, "r²SCAN": 2.81, "PBEsol": 2.43}, "parts_of_PBEsol's_shift_eV": {"initial_state": 1.92, "final_state": 0.51}, "change_eV": {"HSE06": 1.24, "r²SCAN": 1.07, "PBEsol": 0.89}, "parts_of_PBEsol's_change_eV": {"initial_state": 1.02, "final_state": -0.13}}, {"atom": "O256", "which": "2.8 Å from the defect's centre", "place": "2.1 Å into the Si from interface 1", "bonds_angstrom": {"Si120": 1.644, "Si115": 1.71}, "bond_angles_degrees": [134], "iao_charge": -0.86, "O 1s shift, eV": {"HSE06": -0.71, "r²SCAN": -0.75, "PBEsol": -0.84}, "parts_of_PBEsol's_shift_eV": {"initial_state": 0.89, "final_state": -1.73}, "change_eV": {"HSE06": 0.75, "r²SCAN": 0.72, "PBEsol": 0.64}, "parts_of_PBEsol's_change_eV": {"initial_state": 0.62, "final_state": 0.02}}], "near_atoms_angstrom": {"H258": [-0.15, 0.04, 0.21], "Si120": [-1.29, -0.15, -0.94], "Si5": [1.44, 0.11, 0.73], "O226": [1.04, 0.87, 2.06], "O238": [1.79, -1.4, 1.09], "O256": [-2.7, -0.6, -0.23], "Si109": [-0.2, -1.86, -2.11], "Si107": [-1.38, 2.0, -1.89], "O215": [-1.53, 0.59, 2.78], "Si111": [3.01, 1.16, -0.64], "Si153": [-0.15, 1.41, 3.02], "Si128": [2.37, -2.81, 0.39], "Si119": [0.5, -3.64, -0.73], "O211": [-0.48, 2.91, 2.58], "Si100": [0.5, 2.48, -3.24], "Si102": [3.5, -0.53, -2.2], "Si115": [-4.23, -1.08, -0.82], "Si98": [-1.99, -2.43, -3.48], "Si96": [-3.16, 1.36, -3.37], "Si127": [4.99, 0.98, 0.74], "O254": [4.69, 1.25, 2.33]}, "PBEsol's initial-state changes of the near atoms' lines, with no hole, eV": {"Si120 2p": 0.97, "Si5 2p": 1.02, "O226 1s": 0.83, "O238 1s": 0.84, "O256 1s": 0.62, "Si109 2p": 0.49, "Si107 2p": 0.45, "O215 1s": 0.46, "Si111 2p": 0.57, "Si153 2p": 0.54, "Si128 2p": 0.45, "Si119 2p": 0.41, "O211 1s": 0.39, "Si100 2p": 0.37, "Si102 2p": 0.39, "Si115 2p": 0.28, "Si98 2p": 0.34, "Si96 2p": 0.34, "Si127 2p": 0.33, "O254 1s": 0.34}}, {"charge": "0", "net_spin_moment_mu_B": 1, "hirshfeld_spins_in_dft's_HSE06": {"Si120": 0.54}, "place": "1.8 Å into the Si from interface 1", "new_bonds_angstrom": {"Si106–O256": 1.63, "Si115–H258": 1.48}, "broken_bonds_angstrom": {"Si106–Si115": 3.09, "Si120–O256": 3.64}, "atoms_with_a_hole": [{"atom": "Si120", "which": "0.9 Å from the defect's centre", "place": "2.6 Å into the Si from interface 1", "bonds_angstrom": {"Si109": 2.311, "Si5": 2.321, "Si107": 2.334}, "bond_angles_degrees": [102, 115, 116], "iao_charge": -0.11}, {"atom": "Si115", "which": "bonded to the added H", "place": "2.3 Å into the Si from interface 1", "bonds_angstrom": {"H258": 1.483, "O256": 1.62, "Si105": 2.299, "Si168": 2.313}, "iao_charge": 0.7, "Si 2p shift, eV": {"r²SCAN": 0.72, "PBEsol": 0.56}, "parts_of_PBEsol's_shift_eV": {"initial_state": 0.04, "final_state": 0.52}, "change_eV": {"HSE06": -0.41, "r²SCAN": -0.36, "PBEsol": -0.39}, "parts_of_PBEsol's_change_eV": {"initial_state": -0.7, "final_state": 0.31}}, {"atom": "Si5", "which": "2.3 Å from the defect's centre", "place": "1.3 Å into the Si from interface 1", "bonds_angstrom": {"O226": 1.615, "O238": 1.634, "Si120": 2.321, "Si111": 2.352}, "iao_charge": 1.08, "Si 2p shift, eV": {"HSE06": 1.56, "r²SCAN": 1.6, "PBEsol": 1.37}, "parts_of_PBEsol's_shift_eV": {"initial_state": 0.73, "final_state": 0.64}, "change_eV": {"HSE06": -0.16, "r²SCAN": -0.15, "PBEsol": -0.17}, "parts_of_PBEsol's_change_eV": {"initial_state": -0.17, "final_state": 0.0}}, {"atom": "O256", "which": "3.5 Å from the defect's centre", "place": "2.8 Å into the Si from interface 1", "bonds_angstrom": {"Si115": 1.62, "Si106": 1.635}, "bond_angles_degrees": [144], "iao_charge": -0.89, "O 1s shift, eV": {"HSE06": -1.61, "r²SCAN": -1.61, "PBEsol": -1.58}, "parts_of_PBEsol's_shift_eV": {"initial_state": -0.12, "final_state": -1.46}, "change_eV": {"HSE06": -0.15, "r²SCAN": -0.13, "PBEsol": -0.1}, "parts_of_PBEsol's_change_eV": {"initial_state": -0.39, "final_state": 0.29}}], "near_atoms_angstrom": {"Si120": [0.35, -0.05, -0.87], "Si5": [2.25, 0.11, 0.45], "H258": [-2.6, -0.06, 0.42], "Si107": [-0.26, 1.92, -1.97], "O226": [1.93, 0.89, 1.83], "O215": [-0.6, 0.61, 2.69], "Si109": [0.88, -1.84, -2.23], "O238": [2.8, -1.35, 0.95], "Si153": [0.81, 1.4, 2.85], "O256": [-2.68, -2.06, -1.01], "Si115": [-3.51, -0.75, -0.53], "Si133": [-2.13, 1.22, 2.71], "Si126": [-2.69, 2.79, 0.9], "Si111": [3.98, 1.2, -0.72], "O234": [-3.19, -0.02, 2.9], "Si128": [3.32, -2.77, 0.29], "Si105": [-4.0, 0.8, -2.16], "Si91": [2.7, -1.17, -3.57], "Si102": [4.52, -0.46, -2.3], "Si116": [-4.59, 2.4, -0.52], "Si168": [-5.57, -1.17, 0.43]}, "PBEsol's initial-state changes of the near atoms' lines, with no hole, eV": {"Si120 2p": -0.91, "Si5 2p": -0.17, "Si107 2p": 0.05, "O226 1s": 0.0, "O215 1s": -0.05, "Si109 2p": 0.02, "O238 1s": -0.01, "Si153 2p": -0.01, "O256 1s": -0.39, "Si115 2p": -0.7, "Si133 2p": -0.03, "Si126 2p": -0.01, "Si111 2p": -0.18, "O234 1s": -0.05, "Si128 2p": -0.05, "Si105 2p": -0.1, "Si91 2p": -0.06, "Si102 2p": 0.02, "Si116 2p": 0.0, "Si168 2p": -0.38}}, {"charge": "−1", "net_spin_moment_mu_B": 0, "place": "1.6 Å into the Si from interface 1", "new_bonds_angstrom": {"Si120–H258": 1.53}, "atoms_with_a_hole": [{"atom": "Si120", "which": "bonded to the added H", "place": "2.3 Å into the Si from interface 1", "bonds_angstrom": {"H258": 1.532, "O256": 1.749, "Si109": 2.344, "Si5": 2.408, "Si107": 2.526}, "iao_charge": 0.42, "Si 2p shift, eV": {"HSE06": 0.04, "r²SCAN": 0.07, "PBEsol": 0.02}, "parts_of_PBEsol's_shift_eV": {"initial_state": -0.25, "final_state": 0.27}, "change_eV": {"HSE06": -1.0, "PBEsol": -0.88}, "parts_of_PBEsol's_change_eV": {"initial_state": -0.92, "final_state": 0.04}}, {"atom": "Si115", "which": "4.0 Å from the defect's centre", "place": "2.7 Å into the Si from interface 1", "bonds_angstrom": {"O256": 1.648, "Si105": 2.318, "Si106": 2.365, "Si168": 2.412}, "iao_charge": 0.6, "Si 2p shift, eV": {"HSE06": 0.38, "r²SCAN": 0.4, "PBEsol": 0.35}, "parts_of_PBEsol's_shift_eV": {"initial_state": 0.09, "final_state": 0.26}, "change_eV": {"HSE06": -0.71, "r²SCAN": -0.68, "PBEsol": -0.61}, "parts_of_PBEsol's_change_eV": {"initial_state": -0.65, "final_state": 0.04}}, {"atom": "Si5", "which": "1.6 Å from the defect's centre", "place": "1.4 Å into the Si from interface 1", "bonds_angstrom": {"O226": 1.639, "O238": 1.654, "Si111": 2.388, "Si120": 2.408}, "Si 2p shift, eV": {"HSE06": 0.64, "r²SCAN": 0.72, "PBEsol": 0.63}, "parts_of_PBEsol's_shift_eV": {"initial_state": 0.06, "final_state": 0.57}, "change_eV": {"HSE06": -1.08, "r²SCAN": -1.03, "PBEsol": -0.91}, "parts_of_PBEsol's_change_eV": {"initial_state": -0.84, "final_state": -0.07}}, {"atom": "O256", "which": "2.5 Å from the defect's centre", "place": "2.1 Å into the Si from interface 1", "bonds_angstrom": {"Si115": 1.648, "Si120": 1.749}, "bond_angles_degrees": [142], "iao_charge": -0.91, "O 1s shift, eV": {"HSE06": -2.68, "r²SCAN": -2.65, "PBEsol": -2.51}, "parts_of_PBEsol's_shift_eV": {"final_state": -1.84}, "change_eV": {"HSE06": -1.22, "r²SCAN": -1.17, "PBEsol": -1.03}, "parts_of_PBEsol's_change_eV": {"initial_state": -0.94, "final_state": -0.09}}], "near_atoms_angstrom": {"Si120": [-0.76, 0.21, -0.66], "H258": [-0.68, -0.87, 0.42], "Si5": [1.43, 0.66, 0.24], "O238": [2.12, -0.74, 0.79], "O256": [-2.49, 0.23, -0.43], "O226": [1.26, 1.48, 1.65], "Si109": [0.16, -1.2, -2.29], "O215": [-1.25, 1.21, 2.55], "Si107": [-0.98, 2.36, -1.97], "Si119": [0.85, -3.04, -1.01], "Si153": [0.16, 1.99, 2.68], "Si128": [2.67, -2.14, 0.14], "Si111": [3.27, 1.73, -0.85], "O183": [-1.01, -3.36, 1.87], "Si115": [-3.88, -0.41, -1.03], "Si166": [-0.77, -4.06, 0.38], "O211": [-0.18, 3.52, 2.37], "Si98": [-1.6, -1.82, -3.67], "Si102": [3.84, 0.1, -2.44], "Si96": [-2.75, 1.94, -3.53], "Si127": [5.28, 1.59, 0.46]}, "PBEsol's initial-state changes of the near atoms' lines, with no hole, eV": {"Si120 2p": -0.92, "Si5 2p": -0.84, "O238 1s": -0.55, "O256 1s": -0.94, "O226 1s": -0.53, "Si109 2p": -0.5, "O215 1s": -0.38, "Si107 2p": -0.43, "Si119 2p": -0.37, "Si153 2p": -0.39, "Si128 2p": -0.4, "Si111 2p": -0.56, "O183 1s": -0.29, "Si115 2p": -0.65, "Si166 2p": -0.29, "O211 1s": -0.34, "Si98 2p": -0.33, "Si102 2p": -0.33, "Si96 2p": -0.34, "Si127 2p": -0.37}}], "agreement_of_the_functionals_on_the_changes": {"margin": 0.1, "all methods": {"on_each_atom's_sign": {"agree": 10, "disagree": 0, "too_close_to_tell": 1}, "on_each_pair's_order": {"agree": 52, "disagree": 0, "too_close_to_tell": 3}}, "r²SCAN against HSE06": {"on_each_atom's_sign": {"agree": 11, "disagree": 0}, "on_each_pair's_order": {"agree": 52, "disagree": 0, "too_close_to_tell": 3}, "mean_difference": -0.00727, "mean_absolute_difference_as_percent_of_the_mean_size": 7.0, "mean_absolute_difference_in_changes_between_atoms_as_percent_of_their_mean_size": 7.3}, "PBEsol against HSE06": {"on_each_atom's_sign": {"agree": 10, "disagree": 0, "too_close_to_tell": 1}, "on_each_pair's_order": {"agree": 52, "disagree": 0, "too_close_to_tell": 3}, "mean_difference": -0.0155, "mean_absolute_difference_as_percent_of_the_mean_size": 17.7, "mean_absolute_difference_in_changes_between_atoms_as_percent_of_their_mean_size": 19.2}}, "median minutes for one hole on 32 CPUs, with each functional starting from the last one's orbitals": {"PBEsol": 4.3, "r²SCAN": 5.6, "HSE06": 21.8}, "run_times": ["single points of the ground state in VASP, in PBEsol, then r²SCAN, then HSE06, 4 runs (257 to 258 atoms): 2,080 to 5,834 s each on 32 vCPUs (AMD EPYC).", "single points with a core hole in VASP, in PBEsol, then r²SCAN, then HSE06, 22 runs (257 to 258 atoms): 1,223 to 4,593 s each on 32 vCPUs (AMD EPYC, Intel Xeon).", "single points with a core hole in VASP, in PBEsol, then r²SCAN (258 atoms): 1,025 s on 32 vCPUs (AMD EPYC)."]}